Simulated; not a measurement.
{"fragment": "Al(N(CH3)2)F", "formula": "AlC2H6NF", "face": "RuAl(110)", "about": "Part of a network of reactions for the thermal atomic layer deposition of RuAl on itself. The slab was cut from the crystal at rev-vdW-DF2's lattice (a = 2.993 Å), and is 6.3 Å thick, with its lowest 50% of atoms held and Al and Ru outermost. In rev-vdW-DF2 its surface energy is 42% above that of the lowest face that was tried, (100), at chemical potentials midway between those of the film's equilibria with its two neighbouring solids. In rev-vdW-DF2's tests of this slab with Cl, CO and an adatom, a finer k-mesh than the energies' moved an energy of adsorption by up to 0.007 eV (0.4%), a wider cell (where the site was the same) by 0.01 eV (0.6%), and more held layers by 0.05 eV (2.7%), where the percentages are of those energies' mean size. The clean slab has no moment in rev-vdW-DF2, but r²SCAN+rVV10 has a magnetic state that is 1 meV an atom lower, which isn't used.", "method": "Plane-wave PAW DFT. rev-vdW-DF2 made the structures and vibrations, from starts that learned potentials proposed, and r²SCAN+rVV10, optB88-vdW and RPBE are single points on those structures. optB88-vdW is close kin to rev-vdW-DF2, so their agreement shows little, and RPBE has no dispersion, so it binds large fragments too weakly. A star marks what is adsorbed. Each fragment is alone in its cell on a clean face, where a film that grows is crowded and rough. Energies are electronic, with no zero-point energy unless they say so. The slab is Al32Ru32, with its lowest 32 atoms held, in a cell of 1.01 nm² by 22.5 Å, with a dipole correction. Its k-mesh is 2×2 shifted for structures and 3×3 for energies, which are extrapolated from a Gaussian smearing of 0.2 eV. Each energy had a search for lower electronic states. rev-vdW-DF2's also tested for a magnet, and the other methods have spin only where it found one. Free molecules and solids were relaxed in rev-vdW-DF2 too, in cells and meshes of their own, and each method has one cutoff for them and the slab. Atoms count as bonded within 1.22 times the sum of their covalent radii plus 0.1 Å, and hollows of different stacking aren't told apart. Wavenumbers are with the slab held still, so by the reduced mass the stretch of a bond to one of its atoms is too low, by up to about half where that atom is much the lighter.", "search": "The learned potential PET-MAD relaxed 112 starts, which were made by docking it at random sites. It then tried 96 changes to the lowest. Another learned potential relaxed 144 more starts. DFT relaxed 5 of the proposed structures.", "known_errors": ["Against 9 binding energies of H, O and small molecules on Ru, Rh and Ir, derived from measurements, the mean absolute error was 0.33 eV (29% of the mean size) in rev-vdW-DF2, 0.49 (43%) in r²SCAN+rVV10, 0.33 (29%) in optB88-vdW and 0.29 (25%) in RPBE. In rev-vdW-DF2, all of them were too strong. RPBE's error is mostly that of NH₃ and two alkanes, which it binds too weakly or not at all. In rev-vdW-DF2, 7 differences between them of over 0.2 eV (0.61 on average) were 25% off, and 100% had the right sign. So rev-vdW-DF2 missed our pass mark (0.2 eV and 25%, with differences under 50% off and 85% right in sign). Trends between faces are barely tested. No measured case had a halogen, a precursor or a large ligand, or was on Mo or a compound.", "In all 26 whole reactions that were checked against tabulated enthalpies (of metal halides, carbonyls and RuO₄), all four methods put the way from the gaseous precursor to the film too far uphill, by a mean 1.6 to 1.9 eV a molecule (47% to 57% of the mean size). Their spread doesn't show this error, and how it's shared among the steps is unknown.", "A random 75 early fragments were searched again, about three times as hard and from another seed. In rev-vdW-DF2 that found a state over 0.1 eV lower (3% of a mean formation energy) in 6 of them, by at most 0.8 eV. The larger ones among them had had about 50 to 65 starts on PET-MAD, where later ones have 112."], "formation_energy_eV": {"reaction": "Al(solid) + 2 CH4(g) + NH3(g) + HF(g) → Al(N(CH3)2)F* + 3 H2(g)", "rev-vdW-DF2": -1.8, "r²SCAN+rVV10": -1.78, "optB88-vdW": -2.04, "RPBE": -0.37, "range": "1.67 eV, 112% of their mean size (0.26 eV without RPBE)", "signs": "agree"}, "in_rev-vdW-DF2": {"bonded": "Al to 2 Al and 2 Ru; N to 1 Ru", "bonds_to_the_slab_Å": {"Al1–Ru(s)": [2.41, 2.78], "Al1–Al(s)": [2.97, 3.07], "N6–Ru(s)": [2.22]}, "own_bonds_Å": {"Al1–N6": 1.91, "C2–N6": 1.48, "N6–C7": 1.48, "Al1–F11": 1.68}, "bader_charge_e": 0.57, "bader_charges_e": {"Al1": 2.1, "C2": 0.3, "N6": -1.27, "C7": 0.3, "F11": -0.88}, "work_function_eV": {"clean": 4.91, "with_it": 4.9}, "d_band_centre_of_the_bonded_atoms_when_clean_eV": -0.83, "largest_move_of_a_slab_atom_Å": 0.21, "wavenumbers_cm-1": "19 58 74 109 126 181 202 217 254 291 294 369 471 547 774 905 1008 1067 1104 1123 1201 1382 1409 1418 1431 1434 1447 2879 2886 2935 2943 2971 2985", "poses_and_their_eV_above_it_on_the_structures_mesh": [["Al to 2 Al and 2 Ru; N to 1 Ru", 0.0], ["Al to 2 Al and 2 Ru; N to 1 Al", 0.21]], "structure_Å": "Al1 0.00 0.00 2.12; C2 0.18 2.71 3.05; H3 0.69 3.68 2.94; H4 -0.83 2.80 2.61; H5 0.07 2.49 4.13; N6 0.95 1.64 2.39; C7 2.23 1.49 3.11; H8 2.04 1.33 4.18; H9 2.80 0.64 2.72; H10 2.84 2.40 2.99; F11 -0.21 -0.69 3.63; Al(s) -1.55 1.57 -0.03; Al(s) 1.87 -0.83 -0.03; Ru(s) -0.73 -0.88 -0.01; Ru(s) 1.08 1.67 0.17"}, "run_times": ["a search for a fragment's poses with the learned potential PET-MAD (75 atoms): 478 s on 16 vCPUs (AMD EPYC).", "relaxations with a learned potential, and not DFT (75 atoms): 31 s on one shared H100.", "rev-vdW-DF2 relaxation of a slab, 6 runs (64 to 75 atoms): 22 to 266 s each on 16 vCPUs (AMD EPYC, Intel Xeon).", "rev-vdW-DF2 single point on a slab, with a search for lower electronic states, 3 runs (64 to 75 atoms): 40 to 566 s each on 16 vCPUs (Intel Xeon).", "r²SCAN+rVV10 single point on a slab, with a search for lower electronic states, 2 runs (64 to 75 atoms): 60 to 177 s each on 16 vCPUs (AMD EPYC, Intel Xeon).", "optB88-vdW single point on a slab, with a search for lower electronic states, 2 runs (64 to 75 atoms): 58 to 61 s each on 16 vCPUs (Intel Xeon).", "RPBE single point on a slab, with a search for lower electronic states, 2 runs (64 to 75 atoms): 22 to 43 s each on 16 vCPUs (Intel Xeon).", "rev-vdW-DF2 force constants of an adsorbate by finite differences in the DFT code, 2 runs (75 atoms): 486 to 723 s each on 16 vCPUs (Intel Xeon)."]}